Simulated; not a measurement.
{"formula": "SrCu2GeS4", "space_group": "I-42m", "property": "orbital make-up of the electronic states", "method": {"name": "r²SCAN, with Löwdin's projections of the states", "program": "our DFT code", "known_error": "In our tests on 61 crystals, our DFT code and VASP agreed within 0.05 eV on a centre and 1 point on a share nine times in ten, but another choice of orbitals often changes a share by 10 to 60% of itself, and typically moves a centre by 0.1 eV, or by 0.3 for an early metal's d and 0.7 for a metal's p."}, "notes": ["Our DFT code projects the states on free atoms' orbitals, made orthogonal by Löwdin's method, and our own script averages over energy, so counts and shares are approximate.", "A shell's centre is the mean energy of the middle 80% of its filled states, over all its element's atoms, and its marks are the means around their 10% and 90% points. Its count includes its share of the bonds, so a formally empty shell has one too.", "Energies are from the valence-band top, and states are counted down to −12 eV, or −17 for Ge 4s, Ge 4p and S 3p. A shell may have gaps between its marks, so its centre is a mean and needn't be a level. Weight in a distant band can pull a mark far out, and the centre too.", "The shares of the highest filled and the lowest empty state are means over any states that are degenerate with them. Those within 0.3 eV can differ, since a flatter band nearby can outweigh that state.", "The rest of the states lies in shells that aren't named, such as most elements' outer s, or in no orbital, as between the atoms. Most metals' empty p shells aren't projected on, so their neighbours' counts and shares take in part of that weight.", "The empty d shell of Sr is projected on for the shares, and not for the counts.", "The d shell of Sr is wide enough to take in part of the neighbours' states, so its weight in the filled states can be too high.", "The remaining notes are on the crystal's structure and ground state.", "r²SCAN puts Cu's and Ag's filled d levels too high, so such a compound's gap is typically 0.6 to 1.1 eV too narrow, and can close."], "values": {"filled_shells": {"Cu 3d": {"electrons_per_atom": 9.8, "centre_eV": -1.95, "lower_mark_eV": -3.7, "upper_mark_eV": -0.9}, "Ge 4s": {"electrons_per_atom": 1.2, "centre_eV": -11.25, "lower_mark_eV": -15.4, "upper_mark_eV": -6.8}, "Ge 4p": {"electrons_per_atom": 2.2, "centre_eV": null, "lower_mark_eV": null, "upper_mark_eV": -3.1}, "S 3p": {"electrons_per_atom": 4.9, "centre_eV": -4.03, "lower_mark_eV": -6.5, "upper_mark_eV": -1.4}}, "shares_within_0.3_eV_of_the_valence_band_top_percent": {"Cu 3d": 50, "S 3p": 43, "Ge 4p": 1, "Sr 4d": 1, "the rest": 5}, "shares_within_0.3_eV_of_the_conduction_band_bottom_percent": {"S 3p": 27, "Ge 4s": 25, "Sr 4d": 24, "Cu 3d": 8, "the rest": 15}, "shares_of_the_highest_filled_state_percent": {"S 3p": 50, "Cu 3d": 47, "the rest": 4}, "shares_of_the_lowest_empty_state_percent": {"Sr 4d": 28, "Ge 4s": 26, "S 3p": 26, "Cu 3d": 10, "the rest": 9}}, "structure": {"cell": {"a": 6.269, "c": 8.293}, "sites": [["Sr", "2a", 0, 0, 0], ["Cu", "4d", 0, 0.5, 0.25], ["Ge", "2b", 0, 0, 0.5], ["S", "8i", 0.201, 0.201, 0.3407]], "relaxed_in": "r²SCAN", "starting_structure": "a calculated one from the Materials Project"}, "ground_state": {"method": "r²SCAN", "program": "our DFT code", "energy_above_hull_meV_per_atom": 48, "magnetic_order": "none"}, "notes_on_the_results": {"notes": ["Part of Ge 4p lies far down, among the s bands, which pull its lower mark down to −13.9 eV, and can pull its centre too, which comes out at −7.68 eV, so neither is given as a value.", "The remaining notes are on the crystal's structure and ground state.", "The crystal lies 48 meV per atom above another structure of this formula, one from the Materials Project in space group P3_221."]}, "run_times": {"this_property": ["Our DFT code, r²SCAN single point with density of states, 2 runs (8 atoms, 6×6×6 k-mesh, 13×13×13 k-mesh for the density of states): 19 to 21 s each on 16 vCPUs (AMD EPYC).", "Of these, the runs added for the analysis of the shells (methods run: r²SCAN) used 5.1 vCPU-minutes.", "Of these, the runs added for the analysis of the band edges (methods run: r²SCAN) used 5.6 vCPU-minutes.", "A calculation may also rest on runs that weren't added for it."]}}